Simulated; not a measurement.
{"formula": "Mg3PdIn2", "space_group": "Cmmm", "property": "relaxed structure and formation energy", "method": {"name": "r²SCAN", "program": "dft", "known_error": "On alloys and other crystals with few anions or none in our tests, it missed measured formation enthalpies by 0.05 eV per atom and volumes by 1.5% on average. Its competing phases and elements may have used any of our builds. Put on one zero, their energies agreed within 0.13 meV per atom in nine of ten, but about one magnetic run in fifty ended in another state."}, "notes": ["The hull is built from a list of measured and predicted phases of these elements, in the same method. Most of those were relaxed by a learned potential and then loosely by DFT, which in a few left the potential's cell as it was.", "In our tests the cohesive energies of 22 transition metals missed by 0.4 eV per atom on average, and a compound carries its elements' errors in proportion.", "The states at the Fermi level are averaged over about 0.1 eV.", "A label such as Mg1 counts that element's sites, in the structure's order.", "The formation energy is relative to hcp Mg, fcc Pd (ferromagnetic in r²SCAN, unlike the real metal; the moments lower that metal by about 10 meV per Pd atom) and tetragonal In."], "values": {"formation_energy_eV_per_atom": -0.321, "energy_above_hull_meV_per_atom": 38, "cohesive_energy_eV_per_atom": 2.66, "band_gap_eV": 0.0, "states_at_fermi_level_per_eV_per_atom": 0.29, "unenhanced_sommerfeld_coefficient_mJ_per_K2_per_mol_of_atoms": 0.69, "density_g_per_cm3": 5.62, "volume_Å3_per_atom": 20.16, "magnetic_order": "none", "dimensions_of_bonding": 3, "is_polar": false, "nearest_neighbours_Å": {"Mg–Pd": 2.78, "Mg–In": 2.91}, "neighbours": {"Mg1": "2 Pd at 2.78 Å, 6 In (2 at 2.92, 2 at 3.05 and 2 at 3.07 Å) and 4 Mg at 3.37 Å", "Mg2": "3 Pd (2 at 2.80 and 1 at 2.81 Å), 5 In at 2.91 to 3.33 Å and 5 Mg (2 at 3.05, 1 at 3.12 and 2 at 3.37 Å)", "Pd": "8 Mg (2 at 2.78, 4 at 2.80 and 2 at 2.81 Å) and 2 In at 3.13 Å", "In1": "8 Mg (4 at 2.91 and 4 at 2.92 Å) and 4 Pd at 3.13 Å [distorted cuboctahedron]", "In2": "8 Mg (4 at 3.05 and 4 at 3.33 Å) and 4 In at 3.28 Å", "In3": "8 Mg (2 at 3.07, 2 at 3.09 and 4 at 3.21 Å) and 4 In (2 at 3.22 and 2 at 3.28 Å) [cuboctahedron]"}, "shortest_distances_of_other_pairs_Å": {"Pd–Pd": 3.53}, "lowest_mixture_of_other_formulas": [{"formula": "Mg5Pd2In4", "space_group": "Pbam", "share_of_atoms": 0.786, "formation_energy_eV_per_atom": -0.38, "structure_is_from": "Alexandria"}, {"formula": "Mg6PdIn2", "space_group": "P-62m", "share_of_atoms": 0.214, "formation_energy_eV_per_atom": -0.283, "structure_is_from": "OQMD"}], "energy_above_that_mixture_meV_per_atom": 38}, "structure": {"cell": {"a": 4.596, "b": 13.839, "c": 7.605}, "sites": [["Mg", "4k", 0, 0, 0.2368], ["Mg", "8n", 0, 0.3223, 0.2053], ["Pd", "4i", 0, 0.1531, 0], ["In", "2b", 0.5, 0, 0], ["In", "2c", 0.5, 0, 0.5], ["In", "4j", 0, 0.1686, 0.5]], "relaxed_in": "r²SCAN", "before_relaxation": {"source": "a calculated one from the Alexandria database", "space_group": "C2/m", "cell": {"a": 4.686, "b": 14.111, "c": 7.507, "beta": 91.05}, "sites": [["Mg", "4i", 0.4968, 0, 0.7643], ["Mg", "8j", 0.004, 0.1782, 0.2067], ["Pd", "4g", 0, 0.3453, 0], ["In", "2a", 0, 0, 0], ["In", "2c", 0, 0, 0.5], ["In", "4h", 0, 0.3331, 0.5]]}}, "notes_on_the_results": {"notes": ["DFT reaches this structure both by itself and after a learned potential has taken the relaxation's first steps. No distortion of lower symmetry was looked for, except any that an order of spins or orbitals brings, so the crystal may be unstable against one.", "The crystal's relaxation began in space group C2/m with 12 atoms in the primitive cell, and ended within 0.03 Å of the higher symmetry of space group Cmmm.", "No other structure of this formula was found to lie lower.", "No moments survive from a start with parallel spins."]}, "run_times": {"relaxation_and_ground_state": ["The learned potential PET-MAD, first guess at the structure, which DFT may not use (12 atoms): 12 s on 4 vCPUs (AMD EPYC).", "r²SCAN single point, 3 runs (12 atoms): from 13 s (144 k-points, light settings) to 16 s (45 k-points, spin-polarised) on 4 vCPUs (AMD EPYC), summing to 44 s.", "r²SCAN single point (12 atoms, 144 k-points, spin-polarised, light settings): 8 s on 16 vCPUs (AMD EPYC).", "r²SCAN relaxation, 3 runs (12 atoms): from 7 s (72 k-points, 4 steps) to 31 s (384 k-points, 6 steps) on 16 vCPUs (AMD EPYC), summing to 55 s.", "r²SCAN single point with band energies (12 atoms, 192 k-points, bands at 301 k-points): 14 s on 16 vCPUs (AMD EPYC).", "Together these used 24 vCPU-minutes."]}}